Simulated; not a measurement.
{"material": "amorphous Ba₀.₉Hf₀.₁O₁.₁ on InAlAs₂", "family": "amorphous insulators on silicon, germanium and other cubic channels", "design": {"channel": "InAlAs2", "host": "Ba", "guest": "Hf", "share": 0.1, "nitrogen": 0}, "what": "one cell of amorphous Ba₀.₉Hf₀.₁O₁.₁", "formula": "Ba39Hf4O47", "method": "Quenched from the melt with the learned potential PET-MAD, which also gave the vibrations, and relaxed with its cell in r²SCAN (our DFT code). The gap with vibrations is from one snapshot, so its difference from the gap at rest is noisy. A gap is at Γ. It passes over one filled level for every 20 anions, and up to as many empty ones that are spread over fewer than ten atoms. Our DFT code is version 0.2.0, and VASP is version 6.6.1, in our patched build r10. PET-MAD gives forces in two ways, as the gradient of its energy and by a quicker direct prediction, which needn't agree with it. This cell was quenched with the gradient, and the glasses in the method's own check against measurements with the direct forces. The optical permittivity is from r²SCAN in VASP.", "check_against_measurements": {"summary": "This method failed its check, against internal photoemission from one group on 12 channels and photoemission from seven groups on silicon. Between channels, a change in the insulator's conduction edge over the channel's valence edge was 0.68 eV off (root mean square), where 0.5 was allowed and predicting no change gives 0.70. A change of insulator was 0.69 eV off for electrons, against 0.64, and 0.87 for holes, against 0.92. Without silica, both were about twice as far off as predicting no change. Against internal photoemission, the conduction edges of insulators other than silica lay 0.5 eV too low on silicon, on average, and 0.5 eV too high on germanium. Barriers for holes were 0.7 eV too high on average, and Al₂O₃'s and HfO₂'s on silicon 0.9 to 2.3 eV too high. Nine of the alloy channels weren't compared, SiGe among them. The channel's gap, which the barrier for electrons subtracts, is unchecked, as are the density, the permittivity and the bonds.", "properties": {}}, "caveats": ["By our own rule, a cell is partly crystallised if its cations' strongest Bragg peak is over half a perfect crystal's. Glassy ones have 0.15 to 0.4 of it, and some lie between.", "The hybrid's gaps of these glasses can miss those of real films by about 2 eV either way. Silica's is 9.9 eV against a measured 8.9 (Afanas'ev and Stesmans, 2000)."], "quench_ps": 13.8, "partly_crystallised": false, "density_g_cm3": 5.351, "optical_permittivity_zz": 3.572, "gap_ev": {"r2scan": 2.229, "hse06": 3.086, "dielectric_dependent_pbe0": 4.037, "dielectric_dependent_pbe0_with_vibrations": 4.045}, "cations": {"Ba": {"anions_around": 4.872, "median_bond_angstrom": 2.666}, "Hf": {"anions_around": 5.25, "median_bond_angstrom": 2.042}}, "largest_force_left_ev_angstrom": 0.042, "structure_from_learned_potential": {"lattice_angstrom": [[12.753, 0.0, 0.0], [0.0, 12.753, 0.0], [0.0, 0.0, 12.753]], "sites_fractional": [["Ba", 0.1299, 0.8742, 0.1051], ["Ba", 0.5314, 0.8, 0.4165], ["Ba", 0.1395, 0.1858, 0.5426], ["Ba", 0.9383, 0.0777, 0.0157], ["Ba", 0.0043, 0.2974, 0.168], ["Ba", 0.4422, 0.5079, 0.6217], ["Ba", 0.7846, 0.8782, 0.2429], ["Ba", 0.977, 0.4834, 0.646], ["O", 0.4364, 0.7068, 0.9151], ["Ba", 0.6349, 0.1349, 0.3425], ["O", 0.6748, 0.8762, 0.0642], ["O", 0.0275, 0.1832, 0.854], ["Ba", 0.7017, 0.6263, 0.5856], ["Ba", 0.0212, 0.6102, 0.0988], ["O", 0.5696, 0.491, 0.1411], ["O", 0.4499, 0.7802, 0.2237], ["O", 0.8704, 0.9173, 0.6066], ["Ba", 0.8426, 0.7947, 0.0003], ["O", 0.5931, 0.1295, 0.7452], ["Ba", 0.4466, 0.1976, 0.862], ["Ba", 0.5673, 0.4701, 0.3675], ["O", 0.5589, 0.7553, 0.6133], ["Ba", 0.434, 0.1903, 0.5894], ["O", 0.4563, 0.1553, 0.2428], ["O", 0.5653, 0.5938, 0.7667], ["Ba", 0.622, 0.6737, 0.1654], ["Ba", 0.2364, 0.6763, 0.8815], ["O", 0.0855, 0.9645, 0.6898], ["Ba", 0.6674, 0.01, 0.9037], ["Ba", 0.2998, 0.9303, 0.6338], ["O", 0.1214, 0.083, 0.1213], ["Ba", 0.9249, 0.3421, 0.891], ["O", 0.1214, 0.3833, 0.5798], ["Ba", 0.4668, 0.867, 0.0267], ["O", 0.5926, 0.3284, 0.9202], ["O", 0.2896, 0.1247, 0.7042], ["Ba", 0.9978, 0.7098, 0.3693], ["Ba", 0.8946, 0.1067, 0.7105], ["O", 0.989, 0.479, 0.2292], ["Ba", 0.3027, 0.1526, 0.099], ["O", 0.9453, 0.8956, 0.4043], ["O", 0.8279, 0.0707, 0.3257], ["O", 0.5606, 0.8707, 0.8137], ["O", 0.0696, 0.7864, 0.9384], ["O", 0.446, 0.9891, 0.512], ["O", 0.0786, 0.4316, 0.9914], ["O", 0.2144, 0.3561, 0.1848], ["O", 0.7048, 0.3218, 0.324], ["O", 0.1389, 0.7088, 0.2303], ["O", 0.068, 0.7693, 0.5637], ["Ba", 0.2115, 0.6368, 0.5834], ["Ba", 0.8519, 0.2739, 0.4661], ["O", 0.4079, 0.3474, 0.718], ["Ba", 0.0278, 0.0598, 0.3064], ["O", 0.846, 0.2536, 0.0453], ["O", 0.1653, 0.5539, 0.7439], ["Hf", 0.4959, 0.7346, 0.7665], ["Ba", 0.6617, 0.3125, 0.1029], ["Hf", 0.2212, 0.4172, 0.0445], ["O", 0.3484, 0.0223, 0.9688], ["O", 0.0264, 0.2595, 0.3631], ["Ba", 0.4879, 0.5003, 0.9445], ["O", 0.3469, 0.7328, 0.7042], ["Hf", 0.8224, 0.9972, 0.471], ["O", 0.2863, 0.5545, 0.0445], ["O", 0.359, 0.5119, 0.4131], ["O", 0.1685, 0.9707, 0.4665], ["O", 0.6546, 0.6437, 0.3765], ["O", 0.9683, 0.079, 0.5162], ["O", 0.8342, 0.6768, 0.1715], ["Ba", 0.6171, 0.9606, 0.6322], ["Ba", 0.9702, 0.8247, 0.766], ["O", 0.9364, 0.5336, 0.464], ["Hf", 0.0376, 0.9241, 0.5402], ["O", 0.8516, 0.9638, 0.8664], ["Ba", 0.659, 0.3248, 0.7242], ["Ba", 0.3608, 0.321, 0.3109], ["Ba", 0.3423, 0.0199, 0.3535], ["Ba", 0.8166, 0.5122, 0.3026], ["Ba", 0.2137, 0.3572, 0.7631], ["O", 0.6924, 0.9189, 0.4266], ["O", 0.3032, 0.3201, 0.9596], ["O", 0.8584, 0.3254, 0.6946], ["O", 0.9418, 0.9079, 0.1277], ["Ba", 0.1117, 0.433, 0.3837], ["O", 0.3038, 0.1935, 0.4352], ["O", 0.617, 0.4547, 0.5598], ["Ba", 0.1762, 0.0561, 0.8514], ["Ba", 0.3214, 0.6327, 0.2352], ["O", 0.7418, 0.1156, 0.5367]]}, "structure_after_r2scan": {"lattice_angstrom": [[12.653, 0.317, -0.337], [0.317, 13.096, 0.01], [-0.337, 0.01, 12.792]], "sites_fractional": [["Ba", 0.1265, 0.8643, 0.1183], ["Ba", 0.5314, 0.8041, 0.4138], ["Ba", 0.1339, 0.1802, 0.5481], ["Ba", 0.9432, 0.0774, 0.0142], ["Ba", 0.0213, 0.2983, 0.1696], ["Ba", 0.4387, 0.5087, 0.6092], ["Ba", 0.7774, 0.8946, 0.2385], ["Ba", 0.977, 0.4855, 0.6504], ["O", 0.439, 0.7051, 0.904], ["Ba", 0.627, 0.1484, 0.3446], ["O", 0.6653, 0.8718, 0.0644], ["O", 0.0155, 0.172, 0.8571], ["Ba", 0.7001, 0.6113, 0.5818], ["Ba", 0.0189, 0.6042, 0.1036], ["O", 0.6108, 0.5045, 0.1328], ["O", 0.4416, 0.7712, 0.2192], ["O", 0.8649, 0.9271, 0.6105], ["Ba", 0.8467, 0.8011, 0.0049], ["O", 0.5985, 0.1247, 0.7466], ["Ba", 0.454, 0.2044, 0.866], ["Ba", 0.5622, 0.4729, 0.3533], ["O", 0.5631, 0.7515, 0.6095], ["Ba", 0.4432, 0.1802, 0.5933], ["O", 0.4404, 0.1535, 0.256], ["O", 0.5717, 0.5899, 0.7605], ["Ba", 0.6291, 0.6852, 0.1729], ["Ba", 0.2375, 0.6682, 0.876], ["O", 0.0902, 0.9669, 0.6983], ["Ba", 0.6528, 0.0026, 0.9022], ["Ba", 0.3097, 0.9351, 0.6457], ["O", 0.131, 0.0666, 0.1352], ["Ba", 0.9311, 0.3388, 0.8864], ["O", 0.1058, 0.3703, 0.5849], ["Ba", 0.4625, 0.8619, 0.02], ["O", 0.5952, 0.331, 0.9237], ["O", 0.292, 0.1394, 0.7048], ["Ba", 0.9828, 0.7175, 0.3678], ["Ba", 0.8785, 0.1068, 0.7137], ["O", 0.9872, 0.4734, 0.2311], ["Ba", 0.3041, 0.1453, 0.1012], ["O", 0.943, 0.904, 0.4087], ["O", 0.8148, 0.0729, 0.324], ["O", 0.5548, 0.8644, 0.805], ["O", 0.0643, 0.768, 0.9521], ["O", 0.4446, 0.9824, 0.52], ["O", 0.0786, 0.4389, 0.9893], ["O", 0.2269, 0.3484, 0.1705], ["O", 0.6996, 0.3257, 0.3217], ["O", 0.1343, 0.7001, 0.2387], ["O", 0.0585, 0.7786, 0.5748], ["Ba", 0.2077, 0.6545, 0.575], ["Ba", 0.8486, 0.2731, 0.4702], ["O", 0.425, 0.3466, 0.7045], ["Ba", 0.0162, 0.0618, 0.3084], ["O", 0.8632, 0.2568, 0.0447], ["O", 0.1751, 0.5556, 0.7285], ["Hf", 0.4989, 0.7301, 0.7578], ["Ba", 0.6848, 0.3198, 0.1044], ["Hf", 0.2262, 0.4082, 0.031], ["O", 0.3756, 0.035, 0.9612], ["O", 0.0221, 0.259, 0.3642], ["Ba", 0.5077, 0.5116, 0.9464], ["O", 0.3478, 0.7339, 0.6929], ["Hf", 0.816, 0.0012, 0.4704], ["O", 0.3027, 0.5347, 0.0297], ["O", 0.353, 0.5084, 0.4049], ["O", 0.1681, 0.9681, 0.4784], ["O", 0.6495, 0.6382, 0.3801], ["O", 0.9604, 0.0809, 0.5204], ["O", 0.8429, 0.6897, 0.1904], ["Ba", 0.627, 0.9488, 0.6322], ["Ba", 0.9733, 0.8335, 0.7692], ["O", 0.9396, 0.5409, 0.4672], ["Hf", 0.0375, 0.93, 0.5471], ["O", 0.8452, 0.9601, 0.872], ["Ba", 0.6516, 0.3285, 0.7247], ["Ba", 0.3517, 0.3162, 0.327], ["Ba", 0.3304, 0.0248, 0.3616], ["Ba", 0.816, 0.5134, 0.3012], ["Ba", 0.2336, 0.3626, 0.7453], ["O", 0.6896, 0.9214, 0.4232], ["O", 0.2829, 0.2977, 0.945], ["O", 0.8526, 0.3336, 0.6924], ["O", 0.9384, 0.9145, 0.1324], ["Ba", 0.1036, 0.4323, 0.3965], ["O", 0.2957, 0.1914, 0.4441], ["O", 0.6094, 0.4502, 0.5476], ["Ba", 0.1881, 0.0759, 0.8483], ["Ba", 0.3193, 0.6252, 0.2318], ["O", 0.731, 0.1193, 0.5309]]}, "run_times": ["r²SCAN and HSE06 on the channel's crystal in our DFT code (8 atoms): 322 s on 16 vCPUs (Intel Xeon).", "melt and quench of the insulator on the channel with PET-MAD, 10 runs (224 atoms): 438 to 1,034 s each on 16 vCPUs (AMD EPYC, Intel Xeon).", "r²SCAN relaxation of the stack in our DFT code, 10 runs (224 atoms): 404 to 676 s each on 16 vCPUs (AMD EPYC, Intel Xeon).", "melt, quench and vibrations of the glass with PET-MAD, on its energy's gradient, 6 runs (90 atoms): 2,021 to 2,104 s each on 4 vCPUs (AMD EPYC).", "r²SCAN relaxation of the glass in our DFT code, 6 runs (90 atoms): 388 to 1,434 s each on 16 vCPUs (Intel Xeon).", "levels of the glass in our DFT code, once with HSE06 and twice with dielectric-dependent PBE0, 6 runs (90 atoms): 337 to 1,194 s each on 16 vCPUs (AMD EPYC, Intel Xeon)."]}